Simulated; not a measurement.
{"series": "The I2 stacking fault on (0 0 0 1) in hcp Hf, by biaxial strain", "what_changes": "the biaxial strain", "about": "These values are gathered from the members' own records, and the series may have further members that aren't given here. A pair of members is compared in the methods that have both. The methods disagree on it if two put it in opposite orders, each by more than any stated margin, and it's otherwise too close to tell if one is within that margin. Signs are counted likewise. A percentage is null where the mean size is within the margin. Agreement between methods doesn't show that they're right.", "quantities": [{"quantity": "the fault's energy, in mJ/m²", "methods_and_checks": [{"for": ["−2% of biaxial strain", "+2% of biaxial strain"], "about": "r²SCAN relaxed a member in the DFT code, with plane waves and PAW, and any other functional is a single point on that structure, scaled to its own volume but for HSE06 and TASK. The strain lies in the fault's plane, and the crystal is free along the normal. Against measured intrinsic faults in eight fcc metals, three of them from compilations, the median error was 7% (11 mJ/m²) in r²SCAN, 9% in PBEsol and 21% in RPBE. Other stackings weren't checked, nor any hcp metal but Co. The effect of strain or of carriers hasn't been checked against measurements."}, {"for": ["none"], "about": "r²SCAN relaxed a member in the DFT code, with plane waves and PAW, and any other functional is a single point on that structure, scaled to its own volume but for HSE06 and TASK. Against measured intrinsic faults in eight fcc metals, three of them from compilations, the median error was 7% (11 mJ/m²) in r²SCAN, 9% in PBEsol and 21% in RPBE. Other stackings weren't checked, nor any hcp metal but Co."}], "members": [{"member": "−2% of biaxial strain", "r2SCAN": 330.0, "PBEsol": 311.0, "RPBE": 277.0, "LDA": 318.0}, {"member": "none", "r2SCAN": 346.0, "PBEsol": 326.0, "RPBE": 292.0, "LDA": 336.0}, {"member": "+2% of biaxial strain", "r2SCAN": 372.0, "PBEsol": 346.0, "RPBE": 315.0, "LDA": 358.0}], "agreement": {"margin": 2.0, "all methods": {"on_each_member's_sign": {"agree": 3, "disagree": 0}, "on_each_pair's_order": {"agree": 3, "disagree": 0}}, "PBEsol against r2SCAN": {"on_each_member's_sign": {"agree": 3, "disagree": 0}, "on_each_pair's_order": {"agree": 3, "disagree": 0}, "mean_difference": -21.7, "mean_absolute_difference_as_percent_of_the_mean_size": 6.2, "mean_absolute_difference_in_changes_between_members_as_percent_of_their_mean_size": 16.7}, "RPBE against r2SCAN": {"on_each_member's_sign": {"agree": 3, "disagree": 0}, "on_each_pair's_order": {"agree": 3, "disagree": 0}, "mean_difference": -54.7, "mean_absolute_difference_as_percent_of_the_mean_size": 15.6, "mean_absolute_difference_in_changes_between_members_as_percent_of_their_mean_size": 9.5}, "LDA against r2SCAN": {"on_each_member's_sign": {"agree": 3, "disagree": 0}, "on_each_pair's_order": {"agree": 3, "disagree": 0}, "mean_difference": -12.0, "mean_absolute_difference_as_percent_of_the_mean_size": 3.4, "mean_absolute_difference_in_changes_between_members_as_percent_of_their_mean_size": 9.5}}}]}